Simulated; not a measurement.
{"subject": "A step of wet etching: the Si–Ge bond of SiH₂(OH)–Ge(GeH₃)₃, attacked in water by water, with 3 further water molecules", "context": "The cluster is a free molecule that stands for one site of SiGe, with no lattice to hold it. The etchant is met in rinses and every aqueous bath. Clusters and etchants are crossed systematically, so this needn't be a workable etch, and one step's rate isn't a film's etch rate.", "cluster_smiles": "O[SiH2:1][Ge:2]([GeH3])([GeH3])[GeH3]", "etchant_smiles": "[OH2:3]", "numbered_atoms": "1 is the centre, 2 leaves it, and 3 or an atom like it attacks. Protons on N, O, S and halogens are free to move, so the names are of the starting forms.", "total_charge": 0, "method": {"search": "A learned potential (OrbMol-v2), with a correction for the solvent that we fitted to DFT, searched at random for the complexes, intermediates and saddles, with protons passing directly or by way of the other molecules. It kept only paths on which the named etchant breaks the named bond, though a water may bind the centre too, and which leave the cluster's other bonds whole. So an attack by another of the molecules, on another bond or on a capping group may be faster. Most of that search ran on a quicker network that we taught to copy the potential, which then refined the lowest. All structures are closed shells, so no path by way of radicals, or of the solid's own electrons and holes, was searched.", "structures_and_vibrations": "B3LYP-D4 in PySCF, in a C-PCM continuum of water with SMD's radii (but at least 2 Å for metals), then converged the lowest candidates, followed each saddle downhill to both its ends by relaxations in short steps, and gave the vibrations, by differences of its forces. Its basis is def2-SVP on H to F, and def2-TZVP on heavier atoms without the main groups' f functions, with diffuse functions on N, chalcogens and halogens. Every structure, vibration and energy here is from DFT or beyond. ", "energies": "Final energies are single points by PySCF, in the def2-TZVPD basis with density fitting, in SMD's continuum of water at 25 °C, with SMD18's radii for Br and I and at least 2 Å for each metal. Elements past Kr have def2's scalar-relativistic core potentials, and there is no other relativity, no spin–orbit coupling and no counterpoise correction. The second continuum is C-PCM, with 1.2 times the van der Waals radii (1.32 Å for H, and at least 2.4 Å for metals) and no surface tensions. The values in a vacuum are on the same structures. There most ions with two or more negative charges don't bind their last electrons, which only the basis holds in. CCSD(T) is a composite estimate of its basis limit in a vacuum, with ωB97M-V's solvation energy added: Hartree–Fock in quadruple zeta, MP2's correlation extrapolated from triple and quadruple zeta (both by PySCF), and Psi4's DLPNO-CCSD(T) less its local MP2 in triple zeta, with its normal cut-offs, but for a tight one on pairs and looser ones on triples. The bases are jun-cc-pV(n+d)Z for H, B to F and Al to Cl, cc-pwCVnZ for the d block, and aug-cc-pwCVnZ less its highest diffuse shell for the heavier p block, with core potentials from Cu on. The d block's outer cores and the heavier p block's d shells are correlated, and other cores are frozen. On 14 small reactions of ours, the local approximation was 0.014 eV (0.6% of their mean size) from canonical CCSD(T) on average, and at most 0.04 eV (3%), and bound every complex a little too weakly.", "charges_and_bond_orders": "Charges, Wiberg's bond orders (both in intrinsic atomic orbitals) and frontier levels are ωB97M-V's in SMD. Atoms are numbered by their lines in that point's own structure, and angles are in degrees.", "free_energies": "A free energy adds to each method's energy the zero-point and thermal terms of a rigid rotor and harmonic oscillator, with Grimme's free-rotor entropy for soft modes, at 1 mol/L. Each state is the lowest arrangement that was found for it, with no symmetry number or entropy of conformers, so values are for one bond. Changes of conformer and of hydrogen bonds, the moves of protons away from an intermediate's centre or within the reactants' and products' complexes, and a metal's uptake of water are all taken to be fast.", "barriers_and_rates": "The barrier is the largest rise in free energy along the path, from the separate reactants, their complex, or any intermediate that is reached before that rise's top. B3LYP-D4, with estimated thermal terms, judges which minima off the path are so reached. But where such a minimum seemed deep enough to raise the barrier, and its way in lay within about 30 kJ/mol of that top, ωB97M-V at 25 °C settles it for all methods. Every method's barrier is along the path that is lowest by ωB97M-V, which needn't be its own lowest. Rates are Eyring's, with no tunnelling or recrossing. The continuum is that of pure water at 25 °C at every temperature, which is a rough stand-in for a hot or concentrated bath, and its own entropy is counted in the energy. Bringing molecules together costs a gas's entropy here, so a barrier from the separate reactants probably grows too fast with temperature, by roughly 15 kJ/mol in 100 K, and these rates give no reliable activation energy."}, "known_errors": "These calculations missed their check against measurements, in every method. On 31 measured rates of molecules in water, ωB97M-V's barriers are 13 kJ/mol (17%) off on average, which is over a hundredfold in rate. It orders 49 of 53 clearly different pairs of molecules' rates rightly, but its differences are about as far off as the measured ones are large. Against 19 etch rates of Si, Ge and their compounds, each taken as one site's barrier, it's 27 kJ/mol (30%) off, and orders only 16 of 21 clear pairs rightly, so it doesn't predict selectivities. Its 22 activation energies are 30 kJ/mol (51%) too low on average. No molecule tested an oxidation, fluoride's attack on Si, or any bond of Si or Ge but Si–O, and nothing tested HfO₂, ZrO₂, a low-k film or any III–V compound but AlN. For bonds of Ge, ωB97M-V rightly makes SiGe slower than Si in TMAH, but with a barrier 40 kJ/mol (46%) too high. That of Ge in H₂O₂ is 57 (83%) too high, which wrongly makes it slower than Si there, though it really etches far faster. In our own tests, three new searches in place of the one, with an earlier and less thorough way of following them up, moved 102 barriers by 4 kJ/mol (6%) on average, 13 of them by over 10, and by at most 26. Converging and vibrating the structures again in a triple-zeta basis on every atom moved 21 smaller cases' barriers by 1.2 kJ/mol (1.4%) on average, and by at most 4. The forces leave out the grid's response. Adding it, on a finer grid, moved 34 structures' free energies by 0.3 kJ/mol on average (0.4% of a typical barrier), and by at most 3.", "separate_reactants": {"about": "The zero of every level is the cluster alone at 1 mol/L, and the etchant together with its waters at 13.8 mol/L, which is pure water's 55.3 shared among such clusters, each in the continuum.", "cluster": {"centre": "Si2", "centre's_charge": 0.93, "centre's_neighbours": [{"atoms": "Si2–Ge3", "group": "Ge(Ge)(Ge)(Ge), which leaves", "length_ang": 2.387, "bond_order": 0.94, "charge": -0.2}, {"atoms": "Si2–O1", "group": "OH", "length_ang": 1.671, "bond_order": 0.75, "charge": -0.91, "hydrogen_bonds_accepted": 0, "angle_from_the_leaving_atom": 111}, {"atoms": "Si2–H8", "group": "H", "length_ang": 1.483, "bond_order": 0.93, "charge": -0.15, "angle_from_the_leaving_atom": 112}, {"atoms": "Si2–H9", "group": "H", "length_ang": 1.49, "bond_order": 0.9, "charge": -0.18, "angle_from_the_leaving_atom": 110}], "highest_filled_eV": -9.158, "lowest_empty_eV": 0.782, "imaginary_modes_counted_as_real_per_cm": ["22i"]}, "etchant_with_its_waters": {"molecules": "4 H₂O", "highest_filled_eV": -11.552}}, "mechanism": "direct: no adduct of the new group was found to lie on the path", "lowest_path_found": [{"point": "the reactants' complex", "molecules": "Ge₄SiH₁₂O + 4 H₂O", "free_energy_at_25_C_kJ_per_mol": {"ωB97M-V": 17.6, "PBE0-D3(BJ)": 11.7, "r²SCAN-D4": 14.1, "LC-ωPBE-D3(BJ)": 16.3, "ωB97M-V in C-PCM": 27.3}, "energy_without_thermal_terms_by_ωB97M-V_kJ_per_mol": -40.3, "centre": "Si2", "centre's_charge": 0.92, "centre's_neighbours": [{"atoms": "Si2–Ge3", "group": "Ge(Ge)(Ge)(Ge), which leaves", "length_ang": 2.388, "bond_order": 0.94, "charge": -0.2}, {"atoms": "Si2–O1", "group": "OH", "length_ang": 1.664, "bond_order": 0.75, "charge": -0.9, "hydrogen_bonds_accepted": 1, "angle_from_the_leaving_atom": 112}, {"atoms": "Si2–H12", "group": "H", "length_ang": 1.484, "bond_order": 0.93, "charge": -0.15, "angle_from_the_leaving_atom": 110}, {"atoms": "Si2–H13", "group": "H", "length_ang": 1.489, "bond_order": 0.91, "charge": -0.17, "angle_from_the_leaving_atom": 110}]}, {"point": "saddle 1", "what": "Between the two ends of its descents, Si2–O8 forms, Si2–Ge3 breaks and H28 moves from O8 to O9.", "unstable_mode_per_cm": "160i", "that_mode_mostly_changes": ["O9–H28", "O8–H28"], "free_energy_at_25_C_kJ_per_mol": {"ωB97M-V": 66.0, "PBE0-D3(BJ)": 65.9, "r²SCAN-D4": 59.0, "LC-ωPBE-D3(BJ)": 87.7, "ωB97M-V in C-PCM": 60.9}, "energy_without_thermal_terms_by_ωB97M-V_kJ_per_mol": 27.6, "centre": "Si2", "centre's_charge": 1.31, "centre's_neighbours": [{"atoms": "Si2–Ge3", "group": "Ge(Ge)(Ge)(Ge), which leaves", "length_ang": 3.209, "bond_order": 0.19, "charge": -0.41}, {"atoms": "Si2–O1", "group": "OH", "length_ang": 1.66, "bond_order": 0.72, "charge": -0.88, "hydrogen_bonds_accepted": 1, "angle_from_the_leaving_atom": 83}, {"atoms": "Si2–O8", "group": "OH₂", "length_ang": 1.717, "bond_order": 0.61, "charge": -0.76, "hydrogen_bonds_accepted": 0, "angle_from_the_leaving_atom": 175}, {"atoms": "Si2–H12", "group": "H", "length_ang": 1.469, "bond_order": 0.88, "charge": -0.18, "angle_from_the_leaving_atom": 72}, {"atoms": "Si2–H13", "group": "H", "length_ang": 1.469, "bond_order": 0.89, "charge": -0.17, "angle_from_the_leaving_atom": 79}], "other_changing_bonds": [{"atoms": "O8–H28", "length_ang": 1.121, "bond_order": 0.51}, {"atoms": "O9–H28", "length_ang": 1.317, "bond_order": 0.32}]}, {"point": "intermediate 1", "what": "an intermediate with the bond broken and a new group on the centre", "molecules": "Ge₄H₉⁻ + SiH₄O₂ + H₃O⁺ + 2 H₂O", "free_energy_at_25_C_kJ_per_mol": {"ωB97M-V": 46.1, "PBE0-D3(BJ)": 42.3, "r²SCAN-D4": 36.1, "LC-ωPBE-D3(BJ)": 69.0, "ωB97M-V in C-PCM": 48.0}, "energy_without_thermal_terms_by_ωB97M-V_kJ_per_mol": -9.2, "centre": "Si2", "centre's_charge": 1.38, "centre's_neighbours": [{"atoms": "Si2–Ge3", "group": "Ge(Ge)(Ge)(Ge), which leaves", "length_ang": 4.744, "bond_order": 0, "charge": -0.41}, {"atoms": "Si2–O1", "group": "OH", "length_ang": 1.656, "bond_order": 0.74, "charge": -0.87, "hydrogen_bonds_accepted": 1, "angle_from_the_leaving_atom": 60}, {"atoms": "Si2–O7", "group": "OH", "length_ang": 1.655, "bond_order": 0.74, "charge": -0.87, "hydrogen_bonds_accepted": 1, "angle_from_the_leaving_atom": 57}, {"atoms": "Si2–H12", "group": "H", "length_ang": 1.471, "bond_order": 0.9, "charge": -0.18, "angle_from_the_leaving_atom": 139}, {"atoms": "Si2–H13", "group": "H", "length_ang": 1.478, "bond_order": 0.88, "charge": -0.19, "angle_from_the_leaving_atom": 107}]}, {"point": "saddle 2", "what": "Between the two ends of its descents, H26 moves from O8 to Ge3.", "unstable_mode_per_cm": "1437i", "that_mode_mostly_changes": ["O8–H26", "Ge3–H26"], "free_energy_at_25_C_kJ_per_mol": {"ωB97M-V": 50.1, "PBE0-D3(BJ)": 45.0, "r²SCAN-D4": 34.4, "LC-ωPBE-D3(BJ)": 64.8, "ωB97M-V in C-PCM": 49.8}, "energy_without_thermal_terms_by_ωB97M-V_kJ_per_mol": 5.3, "centre": "Si2", "centre's_charge": 1.39, "centre's_neighbours": [{"atoms": "Si2–Ge3", "group": "Ge(Ge)(Ge)(Ge), which leaves", "length_ang": 4.758, "bond_order": 0, "charge": -0.28}, {"atoms": "Si2–O1", "group": "OH", "length_ang": 1.655, "bond_order": 0.74, "charge": -0.87, "hydrogen_bonds_accepted": 1, "angle_from_the_leaving_atom": 60}, {"atoms": "Si2–O7", "group": "OH", "length_ang": 1.654, "bond_order": 0.74, "charge": -0.87, "hydrogen_bonds_accepted": 1, "angle_from_the_leaving_atom": 56}, {"atoms": "Si2–H12", "group": "H", "length_ang": 1.471, "bond_order": 0.9, "charge": -0.18, "angle_from_the_leaving_atom": 136}, {"atoms": "Si2–H13", "group": "H", "length_ang": 1.478, "bond_order": 0.88, "charge": -0.2, "angle_from_the_leaving_atom": 109}], "other_changing_bonds": [{"atoms": "Ge3–H26", "length_ang": 1.848, "bond_order": 0.53}, {"atoms": "O8–H26", "length_ang": 1.258, "bond_order": 0.38}]}, {"point": "the products' complex", "molecules": "Ge₄H₁₀ + SiH₄O₂ + 3 H₂O", "free_energy_at_25_C_kJ_per_mol": {"ωB97M-V": -63.4, "PBE0-D3(BJ)": -48.1, "r²SCAN-D4": -58.5, "LC-ωPBE-D3(BJ)": -56.2, "ωB97M-V in C-PCM": -49.1}, "energy_without_thermal_terms_by_ωB97M-V_kJ_per_mol": -110.4, "centre": "Si2", "centre's_charge": 1.37, "centre's_neighbours": [{"atoms": "Si2–Ge3", "group": "GeH(Ge)(Ge)(Ge), which leaves", "length_ang": 4.744, "bond_order": 0, "charge": 0.01}, {"atoms": "Si2–O1", "group": "OH", "length_ang": 1.652, "bond_order": 0.75, "charge": -0.91, "hydrogen_bonds_accepted": 1}, {"atoms": "Si2–O8", "group": "OH", "length_ang": 1.64, "bond_order": 0.78, "charge": -0.93, "hydrogen_bonds_accepted": 0}, {"atoms": "Si2–H12", "group": "H", "length_ang": 1.479, "bond_order": 0.89, "charge": -0.2}, {"atoms": "Si2–H13", "group": "H", "length_ang": 1.481, "bond_order": 0.87, "charge": -0.21}]}], "barrier": {"at_25_C_kJ_per_mol": {"ωB97M-V": 66.0, "PBE0-D3(BJ)": 65.9, "r²SCAN-D4": 59.0, "LC-ωPBE-D3(BJ)": 87.7, "ωB97M-V in C-PCM": 60.9}, "range_over_the_methods_kJ_per_mol": 28.7, "that_range_as_percent_of_ωB97M-V's_barrier": 44, "by_ωB97M-V_it_runs": "from the separate reactants to saddle 1", "its_parts_by_ωB97M-V_kJ_per_mol": {"energy_in_a_vacuum": 87.6, "the_continuum": -60.0, "zero_point_energy": -3.4, "thermal_enthalpy": 0.1, "minus_T_times_entropy": 41.7}, "the_same_rise_by_the_structures'_B3LYP-D4_kJ_per_mol": 76.3}, "rates": [{"celsius": 25, "barrier_by_ωB97M-V_kJ_per_mol": 66.0, "log10_of_the_rate_per_second_in_pure_water": {"ωB97M-V": 1.2, "PBE0-D3(BJ)": 1.3, "r²SCAN-D4": 2.5, "LC-ωPBE-D3(BJ)": -2.6, "ωB97M-V in C-PCM": 2.1}}, {"celsius": 80, "barrier_by_ωB97M-V_kJ_per_mol": 74.6, "log10_of_the_rate_per_second_in_pure_water": {"ωB97M-V": 1.8, "PBE0-D3(BJ)": 1.8, "r²SCAN-D4": 2.9, "LC-ωPBE-D3(BJ)": -1.4, "ωB97M-V in C-PCM": 2.6}}, {"celsius": 160, "barrier_by_ωB97M-V_kJ_per_mol": 87.5, "log10_of_the_rate_per_second_in_pure_water": {"ωB97M-V": 2.4, "PBE0-D3(BJ)": 2.4, "r²SCAN-D4": 3.2, "LC-ωPBE-D3(BJ)": -0.2, "ωB97M-V in C-PCM": 3.0}}], "net_reaction": {"about": "That bond's reaction with the neutral reagent, between separate molecules in the continuum with no explicit water, each at 1 mol/L but for water, which is pure. Against eight measured equilibria, ωB97M-V's net reactions are 28 kJ/mol (109%) too favourable for the four in which HF replaces a borate's OH, and 6 (47%) off on average for the rest.", "smiles": "O + O[SiH2][Ge]([GeH3])([GeH3])[GeH3] >> O[SiH2]O + [GeH3][GeH]([GeH3])[GeH3]", "free_energy_at_25_C_kJ_per_mol": {"ωB97M-V": -88.9, "PBE0-D3(BJ)": -70.8, "r²SCAN-D4": -84.4, "LC-ωPBE-D3(BJ)": -77.0, "CCSD(T)": -84.1, "ωB97M-V in C-PCM": -93.9}, "energy_without_thermal_terms_by_ωB97M-V_kJ_per_mol": -69.6}, "other_saddles_or_held_points": {"about": "These are the structures' own B3LYP-D4 energies, with no thermal terms, above the reactants' complex. None is on the paths above.", "list": [{"between": ["intermediate 1", "an adduct"], "is_a_saddle": true, "energy_kJ_per_mol": 81.9, "changing_bonds_ang": ["Si–Ge 2.99", "O–H 1.34", "O–H 1.11"]}, {"between": ["the reactants' complex", "an adduct"], "is_a_saddle": true, "energy_kJ_per_mol": 82.8, "changing_bonds_ang": ["Si–O 1.85", "O–H 1.54", "O–H 1.15", "O–H 1.03", "O–H 1.28"]}, {"between": ["the reactants' complex", "an adduct"], "is_a_saddle": true, "energy_kJ_per_mol": 98.2, "changing_bonds_ang": ["O–H 1.49", "Si–O 1.83", "O–H 1.52", "O–H 1.04", "O–H 1.16", "O–H 1.03", "O–H 1.27"]}, {"between": ["an adduct", "an adduct"], "is_a_saddle": true, "energy_kJ_per_mol": 107.0, "changing_bonds_ang": ["O–H 1.18", "O–H 1.03", "O–H 1.52", "O–H 1.24"]}]}, "starts_in_the_search": 7870, "series": ["SiH₂(OH) bound to a larger piece of Si or SiGe, in which what changes is the group that leaves", "SiH₂(OH)–Ge(GeH₃)₃ with each etchant"], "structures_ang": {"the separate cluster": ["O -2.605 1.214 1.399", "Si -1.359 1.763 0.431", "Ge 0.138 -0.005 -0.145", "Ge 2.057 0.851 -1.386", "Ge 0.917 -1.064 1.913", "Ge -1.020 -1.677 -1.494", "H -2.370 0.685 2.178", "H -2.038 2.332 -0.759", "H -0.616 2.856 1.118", "H 1.610 1.502 -2.712", "H 2.820 1.908 -0.560", "H 3.032 -0.299 -1.718", "H 1.787 -2.298 1.595", "H -0.278 -1.527 2.774", "H 1.761 -0.081 2.753", "H -0.072 -2.844 -1.841", "H -1.530 -1.062 -2.815", "H -2.233 -2.254 -0.732"], "the reactants' complex": ["O -2.053 0.316 1.199", "Si -1.071 1.654 1.329", "Ge 0.946 1.411 0.074", "Ge 2.455 3.259 0.597", "Ge 0.488 1.447 -2.328", "Ge 2.070 -0.678 0.650", "O -1.026 -3.796 0.354", "O -2.780 -0.389 -1.371", "O -0.901 -2.296 -1.915", "O -1.132 -1.914 2.303", "H -1.710 -0.535 1.605", "H -1.871 2.792 0.811", "H -0.746 1.909 2.760", "H 3.760 3.125 -0.217", "H 2.824 3.274 2.096", "H 1.812 4.619 0.248", "H 1.420 2.447 -3.047", "H -0.970 1.874 -2.611", "H 0.710 0.056 -2.960", "H 1.477 -1.863 -0.138", "H 3.577 -0.591 0.320", "H 1.931 -0.987 2.158", "H -0.939 -3.283 -0.492", "H -0.225 -4.340 0.403", "H -2.565 -0.120 -0.445", "H -2.579 0.395 -1.906", "H -0.053 -1.826 -1.936", "H -1.574 -1.585 -1.752", "H -0.223 -1.755 2.603", "H -1.052 -2.619 1.607"], "saddle 1": ["O 1.019 -0.579 -1.262", "Si -0.175 0.522 -0.920", "Ge -0.553 -1.258 1.724", "Ge -2.647 -0.060 2.326", "Ge -1.151 -3.365 2.892", "Ge 0.780 -0.299 3.586", "O -1.315 1.261 -4.403", "O 0.013 1.595 -2.247", "O 2.166 2.581 -2.817", "O 3.500 0.391 -2.149", "H 1.085 -1.286 -0.594", "H 0.094 1.385 0.238", "H -1.557 0.055 -1.095", "H -3.014 0.038 3.838", "H -3.910 -0.679 1.657", "H -2.643 1.419 1.833", "H -1.679 -3.237 4.353", "H -2.256 -4.171 2.147", "H 0.047 -4.354 2.997", "H 1.146 1.197 3.346", "H 2.158 -1.002 3.775", "H 0.141 -0.316 5.009", "H 3.831 -0.127 -2.899", "H 2.404 3.318 -2.231", "H -0.532 1.446 -3.108", "H -1.153 0.390 -4.800", "H 2.799 1.830 -2.606", "H 0.988 2.090 -2.495", "H -2.275 1.295 -4.253", "H 2.691 -0.079 -1.845"], "intermediate 1": ["O -1.444 -2.257 0.351", "Si -0.907 -2.813 -1.113", "Ge 0.788 1.241 0.677", "Ge 2.147 3.011 1.768", "Ge 2.634 0.431 -0.771", "Ge 1.155 -0.429 2.474", "O -0.282 -1.613 -2.066", "O -2.184 1.487 -0.635", "O -1.791 0.501 -2.951", "O -3.439 -0.381 0.559", "H -0.784 -2.079 1.048", "H -2.107 -3.292 -1.817", "H 0.126 -3.847 -0.891", "H 2.417 4.223 0.829", "H 1.439 3.629 3.009", "H 3.557 2.595 2.287", "H 3.019 1.434 -1.898", "H 3.981 0.068 -0.080", "H 2.276 -0.874 -1.558", "H 0.590 -1.846 2.124", "H 2.628 -0.727 2.887", "H 0.431 -0.071 3.804", "H 0.627 -1.298 -1.887", "H -1.203 -0.264 -2.738", "H -2.724 0.762 -0.129", "H -1.258 1.493 -0.200", "H -1.273 1.077 -3.536", "H -2.035 1.134 -1.598", "H -2.768 -1.106 0.560", "H -3.618 -0.187 1.493"], "saddle 2": ["O -1.433 -2.277 0.367", "Si -0.921 -2.816 -1.112", "Ge 0.904 1.177 0.723", "Ge 2.021 3.115 1.761", "Ge 2.702 0.424 -0.781", "Ge 1.132 -0.462 2.546", "O -0.208 -1.632 -2.020", "O -1.909 1.609 -0.521", "O -1.452 0.652 -2.957", "O -3.294 -0.266 0.753", "H -0.770 -2.156 1.072", "H -2.146 -3.186 -1.839", "H 0.035 -3.927 -0.921", "H 2.224 4.282 0.758", "H 1.197 3.707 2.936", "H 3.427 2.809 2.344", "H 2.968 1.412 -1.947", "H 4.073 0.188 -0.092", "H 2.381 -0.935 -1.477", "H 0.671 -1.893 2.132", "H 2.580 -0.656 3.069", "H 0.269 -0.107 3.785", "H 0.712 -1.372 -1.824", "H -2.240 0.412 -3.468", "H -2.487 0.929 -0.059", "H -0.772 1.448 -0.008", "H -1.030 -0.204 -2.712", "H -1.798 1.281 -1.464", "H -2.701 -1.042 0.624", "H -4.133 -0.512 0.334"], "the products' complex": ["O 0.619 2.733 0.473", "Si 0.226 2.529 2.065", "Ge 0.079 -1.377 -0.624", "Ge -1.992 -2.657 -0.720", "Ge 1.576 -2.065 -2.420", "Ge 1.177 -1.704 1.528", "O -2.899 1.048 0.737", "O -0.726 1.220 2.329", "O 2.701 1.330 -0.502", "O -1.623 2.553 -1.198", "H 1.359 2.188 0.089", "H 1.443 2.316 2.880", "H -0.479 3.776 2.440", "H -2.638 -2.573 -2.120", "H -3.018 -2.125 0.308", "H -1.732 -4.144 -0.400", "H 2.056 -3.515 -2.200", "H 0.875 -1.996 -3.794", "H 2.825 -1.156 -2.480", "H 0.159 -1.821 2.680", "H 2.149 -0.551 1.858", "H 1.997 -3.014 1.487", "H -0.265 0.112 -0.825", "H -3.001 0.131 0.439", "H -1.557 1.123 1.786", "H -2.528 1.535 -0.039", "H 2.476 0.812 -1.292", "H -0.781 2.642 -0.694", "H -1.395 1.993 -1.956", "H 2.918 0.659 0.166"]}, "run_times": ["search by a learned potential (OrbMol-v2) plus a model of solvation (30 atoms): 647 s on 32 vCPUs (AMD EPYC).", "convergence of saddles, with the descents to their ends, by B3LYP-D4 in C-PCM water, in PySCF, 7 runs (30 atoms): 939 to 3,926 s each on 16 vCPUs (AMD EPYC, Intel Xeon).", "relaxation of the lowest candidates by B3LYP-D4 in C-PCM water, in PySCF, 3 runs (30 atoms): 763 to 894 s each on 16 vCPUs (AMD EPYC).", "vibrations by B3LYP-D4 in C-PCM water, in PySCF, 5 runs (30 atoms): 885 to 1,625 s each on 32 vCPUs (AMD EPYC).", "def2-TZVPD single points in PySCF, in four functionals in SMD water, and in ωB97M-V also in C-PCM and a vacuum, 9 runs (30 atoms): 701 to 1,185 s each on 8 vCPUs (AMD EPYC, Intel Xeon).", "search by a learned potential (OrbMol-v2) plus a model of solvation, 3 runs (12 to 18 atoms): 23 to 287 s each on 16 vCPUs (AMD EPYC).", "relaxation of the lowest candidates by B3LYP-D4 in C-PCM water, in PySCF, 2 runs (14 to 18 atoms): 34 to 351 s each on 8 vCPUs (Intel Xeon).", "vibrations by B3LYP-D4 in C-PCM water, in PySCF, 2 runs (14 to 18 atoms): 192 to 645 s each on 16 vCPUs (AMD EPYC).", "relaxation of the lowest candidates by B3LYP-D4 in C-PCM water, in PySCF, 3 runs (3 to 12 atoms): 17 to 133 s each on 4 vCPUs (AMD EPYC).", "vibrations by B3LYP-D4 in C-PCM water, in PySCF, 3 runs (3 to 12 atoms): 7 to 235 s each on 4 vCPUs (AMD EPYC, Intel Xeon).", "search by a learned potential (OrbMol-v2) plus a model of solvation, 2 runs (3 to 7 atoms): 10 to 135 s each on 4 vCPUs (AMD EPYC).", "def2-TZVPD single points in PySCF, in four functionals in SMD water, and in ωB97M-V also in C-PCM and a vacuum, 5 runs (3 to 18 atoms): 18 to 554 s each on 4 vCPUs (AMD EPYC, Intel Xeon)."]}